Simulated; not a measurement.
{"formula": "BaAg(SeO4)2", "space_group": "P-1", "property": "band gap and magnetic moments under pressure", "method": {"name": "r²SCAN, from cells of slightly less and more volume with the shape and atoms relaxed, at 0 K", "program": "dft", "known_error": "In our tests of r²SCAN on nine mostly stiff crystals without moments, the gap's dE/d ln V was on average 1.0 eV from the measured one and its dE/dP 7 meV per GPa, though a soft crystal's error per GPa can be many times that, and those tests say nothing of a magnet's slopes."}, "notes": ["The remaining notes are on the crystal's structure and ground state.", "r²SCAN can choose the wrong magnetic order, or give one to a crystal that really has none."], "caution": "Some of these results are doubtful; see the notes after them.", "values": {"gap_slope_with_pressure_meV_per_GPa": -3.2, "gap_slope_with_log_volume_eV": 0.14, "least_direct_gap_slope_with_log_volume_eV": null, "log_moment_slope_with_log_volume": 0.07, "hydrostatic_bulk_modulus_GPa": 43.1}, "structure": {"cell": {"a": 5.097, "b": 5.126, "c": 8.134, "alpha": 87.09, "beta": 72.43, "gamma": 61.32}, "sites": [["Ag", "1a", 0, 0, 0], ["Ba", "1g", 0, 0.5, 0.5], ["Se", "2i", 0.4825, 0.7684, 0.2409], ["O", "2i", 0.1607, 0.2617, 0.8198], ["O", "2i", 0.2298, 0.0632, 0.1695], ["O", "2i", 0.354, 0.8341, 0.4548], ["O", "2i", 0.4935, 0.4593, 0.1896]], "relaxed_in": "r²SCAN", "starting_structure": "a calculated one from the Alexandria database"}, "ground_state": {"method": "r²SCAN", "program": "dft", "energy_above_hull_meV_per_atom": 46, "band_gap_eV": 0.87, "magnetic_order": "antiferromagnetic", "kind_of_order_is_decided_in_this_method": false}, "notes_on_the_results": {"notes": ["With 2% less and more volume (steps of 0.02 in ln V), and the shape and atoms relaxed, in the same magnetic order, the pressure changes by +0.93 and −0.80 GPa, which is a bulk modulus of 43.1 GPa. Each 1% of volume changes a by 0.14%, b by 0.20% and c by 0.57%, and the angles too.", "The r²SCAN gap changes by −4 meV when squeezed and by +2 meV when stretched, so dE/d ln V is 0.14 eV and dE/dP is −3.2 meV per GPa.", "The least direct gap changes by −31 meV when squeezed and by −1 meV when stretched. Those make no single slope. The squeezed side alone gives a dE/d ln V of 1.54 eV and the stretched side −0.04, and neither counts as a result.", "The integral of the spin density's size, which is 0.09 μB per atom, changes by −0.15% when squeezed and by +0.14% when stretched, so d ln m/d ln V is 0.07.", "A slope of under 1 eV in the volume is within the method's error, so even its sign is unsure.", "The remaining notes are on the crystal's structure and ground state.", "The crystal's relaxation began in space group R-3 with 12 atoms in the primitive cell, and didn't keep that symmetry.", "The magnetic order is undecided, since the lowest states are too close to rank with confidence.", "Without a U, the gap in r²SCAN of a compound with moments on an open d shell can be several times too narrow."]}, "run_times": {"this_property": ["r²SCAN relaxation in a fixed cell, 9 runs (24 atoms, 120 k-points, spin-polarised): from 47 s (4 steps) to 1.8 min (7 steps) on 16 vCPUs (AMD EPYC), summing to 9.9 min.", "r²SCAN single point with band energies, 3 runs (24 atoms, 120 k-points, bands at 70 k-points, spin-polarised): 41 to 43 s each on 16 vCPUs (AMD EPYC), summing to 2.1 min.", "Together these used 3.2 vCPU-hours."]}}